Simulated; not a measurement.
{"formula": "C15H15NO4", "space_group": "P-1", "property": "relaxed structure and formation energy", "method": {"name": "r²SCAN+rVV10", "program": "dft", "known_error": "On molecular and organic crystals with hydrogen in our tests, none with a Hubbard U, it put 14 formation energies 0.1 eV per atom below their measured enthalpies, and made volumes 5% too small, on average. Its competing phases and elements may have used any of our builds. Put on one zero, their energies agreed within 0.13 meV per atom in nine of ten, but about one magnetic run in fifty ended in another state."}, "notes": ["The hull is built from a list of measured and predicted phases of these elements, in the same method. Most of those were relaxed by a learned potential and then loosely by DFT, which in a few left the potential's cell as it was.", "The formation energy leaves out zero-point energy, which matters with so much hydrogen.", "The cohesive energy is relative to free atoms, and not to free molecules.", "An organic compound can lie far above the hull and still keep, since its bonds change only over high barriers.", "The groups are judged by their atoms' distances, and leave out bonds to metals.", "A label such as C1 counts that element's sites, in the structure's order.", "The formation energy is relative to graphite, H₂ molecules, O₂ molecules and N₂ molecules.", "Our list of phases has no other structure of this formula, so none was compared."], "caution": "Some of these results are doubtful; see the notes after them.", "values": {"formation_energy_eV_per_atom": -0.221, "energy_above_hull_meV_per_atom": 225, "cohesive_energy_eV_per_atom": 4.99, "band_gap_eV": 1.55, "gap_is_direct": false, "least_direct_gap_eV": 2.24, "density_g_per_cm3": 1.44, "volume_Å3_per_atom": 9.02, "magnetic_order": "none", "covalent_groups_of_non_metals_per_formula_unit": {"C15H15NO4": 1}, "dimensions_of_bonding": 0, "is_polar": false, "nearest_neighbours_Å": {"H–O": 0.98, "C–H": 1.08, "C–O": 1.22, "C–N": 1.32, "C–C": 1.33}, "neighbours": {"C1, C3, C4, C6 and C13": "1 H at 1.08 to 1.09 Å and 2 C at 1.33 to 1.48 Å (C–C–C 119 to 122°)", "C2 and C5": "3 C at 1.38 to 1.49 Å", "C7": "1 N at 1.36 Å and 2 C at 1.42 and 1.43 Å", "C8, C12 and C14": "2 H at 1.09 to 1.10 Å (107 to 109° apart), 1 O at 1.41 to 1.44 Å and 1 C at 1.49 to 1.50 Å (O–C–C 108 to 110°)", "C9": "1 H at 1.09 Å, 1 N at 1.32 Å and 1 C at 1.40 Å (N–C–C 124°)", "C10": "2 O at 1.22 and 1.34 Å (124° apart) and 1 C at 1.48 Å", "C11": "1 O at 1.34 Å and 2 C at 1.38 and 1.42 Å", "C15": "2 H at 1.08 and 1.09 Å (119° apart) and 1 C at 1.33 Å", "H1, H2, H3, H4, H5, H6, H7, H8, H9, H10, H12, H13, H14 and H15": "1 C at 1.08 to 1.10 Å", "H11": "1 O at 0.98 Å, facing 1 N at 1.98 Å (O–H···N 136°)", "O1 and O2": "2 C at 1.34 to 1.44 Å (111 to 116° apart)", "O3": "1 C at 1.22 Å", "O4": "1 H at 0.98 Å and 1 C at 1.34 Å", "N": "2 C at 1.32 and 1.36 Å (118° apart)"}, "lowest_mixture_of_other_formulas": [{"formula": "C", "share_of_atoms": 0.4}, {"formula": "H2O", "space_group": "R-3", "share_of_atoms": 0.257, "formation_energy_eV_per_atom": -1.067, "structure_is_from": "the Materials Project"}, {"formula": "NH3·H2O", "space_group": "Pbca", "share_of_atoms": 0.2, "formation_energy_eV_per_atom": -0.675}, {"formula": "CH4", "space_group": "I-43m", "share_of_atoms": 0.143, "formation_energy_eV_per_atom": -0.258, "structure_is_from": "the Materials Project"}], "energy_above_that_mixture_meV_per_atom": 225}, "structure": {"cell": {"a": 4.265, "b": 11.771, "c": 12.747, "alpha": 84.47, "beta": 82.96, "gamma": 86.13}, "sites": [["C", "2i", -0.0297, 0.2753, 0.3645], ["C", "2i", 0.0326, 0.8904, 0.7318], ["C", "2i", 0.009, 0.0602, 0.824], ["C", "2i", 0.1218, 0.7745, 0.7188], ["C", "2i", 0.1118, 0.9475, 0.8174], ["C", "2i", 0.1707, 0.8807, 0.251], ["C", "2i", 0.1525, 0.0508, 0.3448], ["C", "2i", 0.1638, 0.6141, 0.0543], ["C", "2i", 0.1507, 0.2097, 0.4359], ["C", "2i", 0.1916, 0.4225, 0.7909], ["C", "2i", 0.2538, 0.9343, 0.3342], ["C", "2i", 0.3065, 0.8864, 0.8972], ["C", "2i", 0.3379, 0.3747, 0.6923], ["C", "2i", 0.3508, 0.7101, -0.0013], ["C", "2i", 0.4487, 0.5689, 0.3742], ["H", "2i", 0.0946, 0.6355, 0.6249], ["H", "2i", -0.0093, 0.5919, 0.0047], ["H", "2i", 0.0676, 0.1054, 0.8888], ["H", "2i", 0.2486, 0.7922, 0.2437], ["H", "2i", 0.2582, 0.7244, 0.7748], ["H", "2i", 0.225, 0.2475, 0.5026], ["H", "2i", 0.3172, 0.5387, 0.0731], ["H", "2i", 0.2712, 0.2905, 0.6787], ["H", "2i", 0.3629, 0.9456, 0.9528], ["H", "2i", 0.336, 0.6056, 0.4451], ["H", "2i", 0.4885, 0.922, 0.4566], ["H", "2i", 0.381, 0.4856, 0.3579], ["H", "2i", 0.4885, 0.747, 0.0533], ["H", "2i", 0.5317, 0.8516, 0.8585], ["H", "2i", 0.5201, 0.6761, 0.9354], ["O", "2i", -0.0025, 0.3484, 0.8476], ["O", "2i", 0.1394, 0.7938, 0.9544], ["O", "2i", 0.2392, 0.5149, 0.8192], ["O", "2i", 0.4307, 0.8752, 0.4028], ["N", "2i", 0.2409, 0.1013, 0.4271]], "relaxed_in": "r²SCAN+rVV10", "before_relaxation": {"source": "a measured one from the Crystallography Open Database", "space_group": "P-1", "cell": {"a": 4.527, "b": 12.157, "c": 12.69, "alpha": 84.1, "beta": 83.39, "gamma": 87.63}, "sites": [["C", "2i", 0.0072, 0.2681, 0.3693], ["C", "2i", 0.0221, 0.8869, 0.7303], ["C", "2i", 0.0241, 0.0477, 0.8246], ["C", "2i", 0.0964, 0.7754, 0.7145], ["C", "2i", 0.1153, 0.9395, 0.8164], ["C", "2i", 0.1485, 0.8937, 0.246], ["C", "2i", 0.1533, 0.0543, 0.3419], ["C", "2i", 0.1695, 0.6196, 0.0567], ["C", "2i", 0.1764, 0.2027, 0.4365], ["C", "2i", 0.1783, 0.4161, 0.7917], ["C", "2i", 0.2422, 0.9417, 0.3292], ["C", "2i", 0.3091, 0.8802, 0.8917], ["C", "2i", 0.3401, 0.3689, 0.6999], ["C", "2i", 0.3451, 0.7132, 0.0016], ["C", "2i", 0.4678, 0.575, 0.3663], ["H", "2i", 0.0366, 0.6585, 0.6191], ["H", "2i", 0.0378, 0.5951, 0.0092], ["H", "2i", 0.0813, 0.0831, 0.8803], ["H", "2i", 0.2024, 0.8203, 0.2371], ["H", "2i", 0.2126, 0.7325, 0.7599], ["H", "2i", 0.2393, 0.2344, 0.4934], ["H", "2i", 0.3026, 0.5588, 0.0779], ["H", "2i", 0.3047, 0.2965, 0.6884], ["H", "2i", 0.3654, 0.9312, 0.9394], ["H", "2i", 0.3681, 0.6073, 0.4241], ["H", "2i", 0.4218, 0.9213, 0.4454], ["H", "2i", 0.4301, 0.5025, 0.3558], ["H", "2i", 0.4436, 0.7478, 0.053], ["H", "2i", 0.4864, 0.8516, 0.8519], ["H", "2i", 0.493, 0.6862, 0.948], ["O", "2i", 0.0032, 0.3431, 0.8503], ["O", "2i", 0.1541, 0.7904, 0.9528], ["O", "2i", 0.2023, 0.5087, 0.8143], ["O", "2i", 0.4109, 0.883, 0.396], ["N", "2i", 0.2552, 0.0986, 0.4257]]}}, "measured": ["Measured at 296 K: a = 4.527 Å, b = 12.157 Å, c = 12.690 Å, α = 84.10°, β = 83.39° and γ = 87.63° (Xu et al., Acta Crystallographica E, 2007; COD 2214472). The relaxed volume is 8.5% smaller. In the measured cell, the relaxed fractional coordinates put every atom but H within 0.21 Å of its measured place, and every H within 0.40 Å. A measured place of H is often rough, above all where it was found with X-rays, which hardly see H and put it too near the atom that it is bonded to."], "notes_on_the_results": {"notes": ["DFT reaches this structure both by itself and after a learned potential has taken the relaxation's first steps. No distortion of lower symmetry was looked for, except any that an order of spins or orbitals brings, so the crystal may be unstable against one.", "Its volume ends 9% smaller than in the measured structure from which it began. The calculation leaves out thermal and zero-point expansion.", "The strongest bonds, judged by their lengths, form separate C₁₅H₁₅O₄N groups, and the shortest contact between those is H–N at 1.98 Å. Between atoms other than H it is O–N at 2.77 Å.", "No moments survive from a start with parallel spins.", "The band gap is indirect, from the zone-boundary point k = (0.5, 0, 0) to Γ. The least direct gap lies at the zone-boundary point k = (0.5, 0, 0). Here k is in the reciprocal axes of the conventional cell.", "In our tests on crystals of molecules, so narrow a gap in r²SCAN+rVV10 was typically 25 to 40% narrower than HSE06's, which may itself be too narrow."]}, "run_times": {"relaxation_and_ground_state": ["The learned potential PET-MAD, first guess at the structure, which DFT may not use (70 atoms): 30 s on 4 vCPUs (Intel Xeon).", "r²SCAN+rVV10 single point, 2 runs (70 atoms, 16 k-points, spin-polarised): 13 to 14 s each on 16 vCPUs (AMD EPYC).", "r²SCAN+rVV10 relaxation, 5 runs (70 atoms): from 11 s (16 k-points, 2 steps) to 36 s (16 k-points, 14 steps) on 16 vCPUs (AMD EPYC), summing to 2.2 min.", "r²SCAN+rVV10 single point with band energies, 2 runs (70 atoms, 16 k-points): 9 s (bands at 29 k-points) and 27 s (bands at 75 k-points) on 16 vCPUs (AMD EPYC).", "Together these used 55 vCPU-minutes."]}}